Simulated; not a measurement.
{"formula": "K5CuSb2", "space_group": "R-3m", "property": "electronic permittivity and Born charges", "method": {"name": "HSE06 perturbation theory, with the ions held, on the structure from r²SCAN+rVV10", "program": "dft", "known_error": "In our tests of HSE06 on 19 crystals without moments, the electronic permittivity was typically 2% from the measured one, and at worst 35% too low."}, "notes": ["The indices and the reflectance, at normal incidence, hold well below the gap and above the vibrations, and the polarisability is by Clausius and Mossotti's relation. A single permittivity is a mean over directions, and the single index and the reflectance follow from the mean electronic permittivity. The principal indices are listed lowest first, and the birefringence is their spread.", "Tensors have x along a and y in the plane of a and b, and a Born tensor is that of the atom at its site's listed position, with a row for each direction of the field. An element's sites are numbered in the structure's order.", "The structure's stability wasn't tested in HSE06.", "The values leave out spin–orbit coupling.", "The remaining notes are on the crystal's structure and ground state.", "The gap in r²SCAN+rVV10 is typically 20 to 30% too narrow, by our tests.", "With spin–orbit coupling a gap in r²SCAN+rVV10 is usually too narrow, so it needn't be nearer the real one than the gap without."], "caution": "Some of these results are doubtful; see the notes after them.", "values": {"electronic_permittivity": 5.74, "refractive_index": 2.39, "principal_refractive_indices": [2.271, 2.271, 2.626], "birefringence": 0.355, "reflectance_below_the_gap": 0.169, "electronic_polarisability_Å3_per_formula_unit": 40.8, "electronic_permittivity_tensor": [[5.16, 0, 0], [0, 5.16, 0], [0, 0, 6.89]], "born_charges_e": [{"site": "K1", "mean": 1.27, "tensor": [[1.21, 0, 0], [0, 1.21, 0], [0, 0, 1.4]]}, {"site": "K2", "mean": 1.03, "tensor": [[1.14, 0, 0], [0, 1.14, 0], [0, 0, 0.82]]}, {"site": "K3", "mean": 0.87, "tensor": [[0.8, 0, 0], [0, 0.8, 0], [0, 0, 1.03]]}, {"site": "Cu", "mean": -0.07, "tensor": [[-0.82, 0, 0], [0, -0.82, 0], [0, 0, 1.41]]}, {"site": "Sb", "mean": -2.5, "tensor": [[-2.13, 0, 0], [0, -2.13, 0], [0, 0, -3.25]]}]}, "structure": {"cell": {"a": 5.892, "c": 27.878}, "sites": [["K", "3a", 0, 0, 0], ["K", "6c", 0, 0, 0.1364], ["K", "6c", 0, 0, 0.2834], ["Cu", "3b", 0, 0, 0.5], ["Sb", "6c", 0, 0, 0.4114]], "relaxed_in": "r²SCAN+rVV10", "starting_structure": "a calculated one from the Materials Project"}, "ground_state": {"method": "r²SCAN+rVV10", "program": "dft", "energy_above_hull_meV_per_atom": 4, "magnetic_order": "none"}, "notes_on_the_results": {"notes": ["Where the gap without exact exchange is narrow or closed, as it is here, HSE06's electronic permittivity can be far off.", "The remaining notes are on the crystal's structure and ground state.", "An estimate puts this formula's other structure higher. It rests on a stored DFT result in the DFT code's r²SCAN, shifted by a fit to the scale of the DFT code's r²SCAN+rVV10. Only the shift depends on a structure that a learned potential relaxed."]}, "run_times": {"this_property": ["HSE06 single point (8 atoms, 32 k-points): 20 s on 16 vCPUs (Intel Xeon).", "HSE06 DFPT permittivity and Born charges with their ground state (8 atoms, 32 k-points, further k-points of its own for the field's response): 2.4 min on 32 vCPUs (Intel Xeon).", "Together these used 83 vCPU-minutes."]}}